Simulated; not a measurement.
{"formula": "Mg4GaSn3", "space_group": "Pmm2", "property": "electric field gradients and quadrupole couplings", "method": {"name": "r²SCAN", "program": "dft", "known_error": "In our tests on 74 crystals, 83 quadrupole couplings of various elements lay typically 10% from the measured ones, and within 25% four times in five, though small ones can be far off."}, "notes": ["The gradients are for atoms at rest. Vzz is the tensor's principal value of largest size. A coupling is the size of eQVzz/h, for the isotope's tabulated quadrupole moment Q (Stone, IAEA, INDC(NDS)-0833, 2021). A site's number counts its element's sites in the structure's order.", "Spin–orbit coupling is left out, which can move the gradients at and beside Sn. In our tests it moved some heavy elements' by next to nothing, and Bi's in Bi₂Se₃ by over half.", "The remaining notes are on the crystal's structure and ground state.", "r²SCAN puts grey tin, the reference for Sn, about 0.1 eV per atom too far below white tin, the metal (against the real difference in Mehl et al., arXiv:2010.07168). So a metal's formation energy can be about 0.1 eV too high for each Sn atom, as our fit to measured intermetallics also finds, with a wide scatter. That changes its energy above the hull only where elemental Sn is a competing phase."], "caution": "Some of these results are doubtful; see the notes after them.", "structure": {"cell": {"a": 4.275, "b": 4.37, "c": 10.201}, "sites": [["Mg", "1a", 0, 0, 0], ["Mg", "1b", 0, 0.5, 0.4695], ["Mg", "1c", 0.5, 0, 0.735], ["Mg", "1d", 0.5, 0.5, 0.2397], ["Ga", "1a", 0, 0, 0.2682], ["Sn", "1b", 0, 0.5, 0.7578], ["Sn", "1c", 0.5, 0, 0.4489], ["Sn", "1d", 0.5, 0.5, 0.9582]], "relaxed_in": "r²SCAN", "starting_structure": "a guess, made by putting other elements into a known structure and scaling its cell"}, "values": {"sites": {"Mg1": {"Vzz_1e21_V_per_m2": -0.64, "asymmetry": 0.37, "isotope": "25Mg", "quadrupole_coupling_size_MHz": 3.09, "highest_NQR_line_MHz": 0.905}, "Mg2": {"Vzz_1e21_V_per_m2": -0.11, "asymmetry": 0.18, "isotope": "25Mg", "quadrupole_coupling_size_MHz": 0.537, "highest_NQR_line_MHz": 0.16}, "Mg3": {"Vzz_1e21_V_per_m2": -0.33, "asymmetry": 0.43, "isotope": "25Mg", "quadrupole_coupling_size_MHz": 1.6, "highest_NQR_line_MHz": 0.466}, "Mg4": {"Vzz_1e21_V_per_m2": -0.45, "asymmetry": 0.41, "isotope": "25Mg", "quadrupole_coupling_size_MHz": 2.18, "highest_NQR_line_MHz": 0.635}, "Ga": {"Vzz_1e21_V_per_m2": -1.92, "asymmetry": 0.9, "Vzz_axis": "along c (towards a neighbouring Mg)", "isotope": "69Ga", "quadrupole_coupling_size_MHz": 7.96, "highest_NQR_line_MHz": 4.49}, "Sn1": {"Vzz_1e21_V_per_m2": -9.47, "asymmetry": 0.13}, "Sn2": {"Vzz_1e21_V_per_m2": 3.74, "asymmetry": 0.84}, "Sn3": {"Vzz_1e21_V_per_m2": -8.84, "asymmetry": 0.39}}}, "ground_state": {"method": "r²SCAN", "program": "dft", "energy_above_hull_meV_per_atom": 130, "magnetic_order": "none"}, "notes_on_the_results": {"notes": ["By Löwdin's projections, Ga's p orbital along the axis of Vzz holds 0.99 electrons, and the two across it 0.97 each on average. These counts move charge from anions to cations, so they compare only between sites with like neighbours, and to about 0.03 electron. In our tests an imbalance of under 0.2 electron followed the gradient poorly.", "At Mg1, Mg2, Mg3, Mg4, Sn1, Sn2 and Sn3, a coarser mesh of k-points may change the gradient by up to a quarter, or by 0.04 × 10²¹ V/m² where it is small.", "Where the asymmetry is near 1, Vzz's sign and axis say little."]}, "run_times": {"this_property": ["r²SCAN single point with electric field gradients, 2 runs (8 atoms): 14 s (968 k-points) and 31 s (2,160 k-points) on 16 vCPUs (AMD EPYC).", "r²SCAN single point (8 atoms, 486 k-points): 48 s on 4 vCPUs (AMD EPYC).", "Together these used 15 vCPU-minutes."]}}